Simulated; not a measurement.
{"material": "Pd(001) on Ca-ended CaSnO₃(010) (orthorhombic perovskite structure)", "family": "metal films on oxides and halides", "design": {"metal": "Pd(001)", "substrate": "CaSnO3(010):Ca"}, "interface": "Pd(001) on Ca-ended CaSnO₃(010) (orthorhombic perovskite structure)", "metal_structure": "fcc", "model": "A clean film on a clean face, at 0 K. It is strained to a common cell with at least six of its atoms to a layer, and never to a smaller one or a multiple of that, even where the two lattices match, so it usually meets the face at many different sites. The work of adhesion is the work to part them, or twice the metal's surface energy if that is less. The contact angle follows from it by the Young–Dupré equation.", "method": "r²SCAN+rVV10 with PAW at 450 eV, in the DFT code. The learned potential PET-MAD searched for the face's reconstruction and the film's placing, and DFT relaxed the lowest that it found, with the ceramic's lower half held and the film's outer layers rigid. There is no dipole correction. Each material's crystal and surface energy, and an insulator's band edges, were calculated once beforehand, and aren't among this design's timed runs.", "check_against_measurements": {"summary": "The work of adhesion was compared with published wetting, mostly read at second hand (Harding 1970, Ogino 1973, Li 1992, Gladkikh 2015, and others). Nearly all is of liquid drops, whose works were divided by 0.78, the median ratio of the liquids' measured tensions to the calculated surface energies. On 46 pairs, changes were 0.73 J/m² off, against 0.84 for predicting none, but changes of substrate alone were no better than predicting none, and Fe, Co and Ni on silica came out about 1 J/m² too low. So the least change is supported only for a change of metal. A single contact angle, fitted to all pairs, does better, at 0.60. Pairs that reacted in the laboratory were left out, though some are allowed here, such as Ti on MgO. The angle was not scored, and the height and the barrier are unchecked. Three pairs that were found later, on Y₂O₃ and BaTiO₃, were missed by 0.4 to 0.6 J/m², and leave those figures nearly as they are. Only 16 of the listed crystals were compared, so the rest are unchecked, as are films of Sb, Bi and compounds.", "properties": {"work of adhesion": {"bar": "missed, with an error in a change of 0.73 J/m² where at most 0.45 was allowed, and 73% of signs right where 80% were needed", "least_change_taken_as_resolved": "0.8 J/m²"}}, "failed": {"a work of adhesion's change between two substrates": "an error in a change of 0.68 J/m², against a bar of 0.45 and 0.60 for predicting no change"}}, "known_limit": "The work to part is the strained film's, while the metal's surface energy is the unstrained one. The contact angle, the cap on the work of adhesion and any interface energy therefore mix the two, and may be biased where the strain changes the film's area by over 5%, as it does in this cell. The size of that bias wasn't calculated.", "warnings": ["This face's ending names its highest atoms, or an ionic crystal's highest cation, which needn't make up its whole outer plane."], "caution": "Some of these results are doubtful; see the notes after them.", "work_of_adhesion_J_per_m2": 1.24, "work_to_part_J_per_m2": 1.24, "work_to_part_before_sides_relax_J_per_m2": 1.42, "work_to_part_by_PET_MAD_J_per_m2": 0.85, "given_back_as_sides_relax_J_per_m2": {"film": 0.12, "ceramic": 0.06}, "contact_angle_degrees": 114, "metal_surface_energy_J_per_m2": 2.1, "ceramic_surface_energy_mean_of_both_faces_J_per_m2": 1.57, "first_layer_above_highest_ceramic_atom_angstrom": 2.31, "first_layer_to_nearest_ceramic_atom": {"Pd–Ca": {"least_angstrom": 2.76, "mean_angstrom": 2.97, "film_atoms": 9, "film_atoms_near_the_least": 8, "near_means_within_angstrom": 0.35}, "Pd–O": {"least_angstrom": 2.16, "mean_angstrom": 2.86, "film_atoms": 9, "film_atoms_near_the_least": 4, "near_means_within_angstrom": 0.35}, "Pd–Sn": {"least_angstrom": 4.04, "mean_angstrom": 4.61, "film_atoms": 9, "film_atoms_near_the_least": 4, "near_means_within_angstrom": 0.35}}, "in_the_top_angstrom_of_a_cell_of_the_bare_face": "2 O and 2 Ca", "area_angstrom2": 62.3, "film_principal_strains": [-0.0286, -0.0582], "angle_as_laid_between_film_shortest_in_plane_bond_and_face_shortest_repeat_degrees": 45.9, "k_mesh": [3, 3, 1], "electron_barrier_with_HSE06_edges_eV": 1.18, "ceramic_HSE06_gap_on_its_mesh_eV": 4.28, "barrier_range_over_the_middle_atoms_eV": 0.17, "barrier_definition": "The bulk's HSE06 conduction edge, lined up on the electrostatic potential at the slab's middle atoms, less the slab's r²SCAN+rVV10 Fermi level. The range is the span of those atoms' line-ups. That span is between single sites of a thin, relaxed slab, and isn't the mean's error. In 173 test designs the innermost atoms alone moved the mean by at most about 0.25 eV.", "bulk_HSE06_and_r2SCAN_edges_seconds_on_16_CPUs": 194, "crystals": ["CaSnO₃ is indexed in Pnma, with a = 5.670 Å, b = 7.870 Å, c = 5.498 Å, as DFT relaxed it. It started from the Crystallography Open Database's entry 9015404, which PET-MAD relaxed first."], "structure_relaxed_by_PET_MAD": {"cell_angstrom": [[5.498, 5.67, 0.0], [-5.498, 5.67, 0.0], [0.0, 0.0, 33.788]], "elements": ["Ca", "Ca", "Ca", "Ca", "O", "O", "O", "O", "O", "O", "O", "O", "Sn", "Sn", "Sn", "Sn", "O", "O", "O", "O", "Ca", "Ca", "Ca", "Ca", "O", "O", "O", "O", "O", "O", "O", "O", "Sn", "Sn", "Sn", "Sn", "O", "O", "O", "O", "Ca", "Ca", "Ca", "Ca", "O", "O", "O", "O", "O", "O", "O", "O", "Sn", "Sn", "Sn", "Sn", "O", "O", "O", "O", "Ca", "Ca", "Ca", "Ca", "O", "O", "O", "O", "O", "O", "O", "O", "Sn", "Sn", "Sn", "Sn", "O", "O", "O", "O", "Pd", "Pd", "Pd", "Pd", "Pd", "Pd", "Pd", "Pd", "Pd", "Pd", "Pd", "Pd", "Pd", "Pd", "Pd", "Pd", "Pd", "Pd", "Pd", "Pd", "Pd", "Pd", "Pd", "Pd", "Pd", "Pd", "Pd", "Pd", "Pd", "Pd", "Pd", "Pd", "Pd", "Pd", "Pd", "Pd"], "positions_angstrom": [[-2.652, 5.36, 19.606], [2.711, 5.334, 19.529], [-0.015, 8.219, 19.476], [-0.033, 2.512, 19.599], [-2.294, 2.988, 19.755], [-2.216, 8.727, 19.744], [4.907, 5.927, 19.712], [-0.415, 5.928, 19.764], [1.692, 6.801, 18.082], [-3.828, 6.806, 18.213], [1.104, 9.673, 18.141], [1.088, 3.968, 18.178], [2.753, 8.503, 17.736], [2.739, 2.817, 17.75], [0.007, 11.349, 17.745], [0.02, 5.668, 17.747], [-1.686, 4.573, 17.403], [3.818, 4.546, 17.336], [-1.04, 1.74, 17.325], [-1.055, 7.394, 17.337], [2.812, 5.972, 15.746], [-2.675, 5.955, 15.747], [-0.055, 3.124, 15.718], [-0.068, 8.816, 15.738], [2.203, 8.312, 15.757], [2.194, 2.601, 15.771], [-4.939, 5.472, 15.763], [0.551, 5.439, 15.764], [-1.09, 1.685, 14.207], [-1.086, 7.354, 14.222], [-1.657, 4.519, 14.22], [3.839, 4.517, 14.224], [-5.501, 5.665, 13.774], [-0.003, 5.664, 13.775], [2.752, 8.501, 13.771], [2.756, 2.825, 13.777], [1.078, 9.632, 13.369], [1.078, 3.955, 13.378], [1.671, 6.793, 13.373], [-3.825, 6.795, 13.368], [-2.827, 5.364, 11.799], [2.671, 5.364, 11.799], [0.078, 8.199, 11.799], [0.078, 2.528, 11.799], [-2.176, 3.053, 11.799], [-2.176, 8.724, 11.799], [4.925, 5.888, 11.799], [-0.573, 5.888, 11.799], [1.653, 6.813, 10.271], [-3.844, 6.813, 10.271], [1.094, 9.648, 10.271], [1.094, 3.978, 10.271], [2.748, 8.496, 9.84], [-2.749, 8.496, 9.84], [-0.001, 11.331, 9.84], [-0.001, 5.661, 9.84], [-1.65, 4.507, 9.361], [3.848, 4.507, 9.361], [-1.101, 1.672, 9.36], [-1.101, 7.342, 9.36], [2.863, 5.959, 7.794], [-2.634, 5.959, 7.794], [-0.117, 3.124, 7.794], [-0.117, 8.794, 7.794], [2.163, 8.29, 7.878], [2.163, 2.62, 7.878], [-4.914, 5.455, 7.878], [0.584, 5.455, 7.878], [-1.174, 1.606, 6.255], [-1.174, 7.276, 6.255], [-1.578, 4.441, 6.255], [3.92, 4.441, 6.255], [-5.401, 5.699, 5.933], [0.097, 5.699, 5.933], [2.649, 8.534, 5.933], [2.649, 2.864, 5.933], [1.015, 9.614, 5.5], [1.015, 3.944, 5.5], [1.73, 6.779, 5.5], [-3.767, 6.779, 5.5], [3.636, 10.327, 22.316], [5.492, 8.472, 22.375], [1.77, 12.207, 22.243], [2.783, 7.752, 21.698], [4.639, 5.762, 21.812], [0.883, 9.523, 22.002], [5.564, 12.252, 21.907], [7.394, 10.408, 22.233], [3.629, 14.172, 21.875], [3.685, 12.282, 24.186], [5.558, 10.445, 24.283], [7.387, 8.494, 24.272], [1.816, 10.386, 24.34], [3.664, 8.512, 24.315], [5.473, 6.591, 24.294], [0.054, 8.372, 24.2], [1.966, 6.606, 24.096], [3.783, 4.639, 24.168], [3.695, 10.379, 26.342], [5.528, 8.489, 26.342], [1.863, 12.269, 26.342], [1.863, 8.489, 26.342], [3.695, 6.599, 26.342], [0.03, 10.379, 26.342], [5.528, 12.269, 26.342], [7.36, 10.379, 26.342], [3.695, 14.159, 26.342], [3.695, 12.269, 28.288], [5.528, 10.379, 28.288], [7.36, 8.489, 28.288], [1.863, 10.379, 28.288], [3.695, 8.489, 28.288], [5.528, 6.599, 28.288], [0.03, 8.489, 28.288], [1.863, 6.599, 28.288], [3.695, 4.708, 28.288]]}, "structure_relaxed_by_DFT": {"cell_angstrom": [[5.498, 5.67, 0.0], [-5.498, 5.67, 0.0], [0.0, 0.0, 33.788]], "elements": ["Ca", "Ca", "Ca", "Ca", "O", "O", "O", "O", "O", "O", "O", "O", "Sn", "Sn", "Sn", "Sn", "O", "O", "O", "O", "Ca", "Ca", "Ca", "Ca", "O", "O", "O", "O", "O", "O", "O", "O", "Sn", "Sn", "Sn", "Sn", "O", "O", "O", "O", "Ca", "Ca", "Ca", "Ca", "O", "O", "O", "O", "O", "O", "O", "O", "Sn", "Sn", "Sn", "Sn", "O", "O", "O", "O", "Ca", "Ca", "Ca", "Ca", "O", "O", "O", "O", "O", "O", "O", "O", "Sn", "Sn", "Sn", "Sn", "O", "O", "O", "O", "Pd", "Pd", "Pd", "Pd", "Pd", "Pd", "Pd", "Pd", "Pd", "Pd", "Pd", "Pd", "Pd", "Pd", "Pd", "Pd", "Pd", "Pd", "Pd", "Pd", "Pd", "Pd", "Pd", "Pd", "Pd", "Pd", "Pd", "Pd", "Pd", "Pd", "Pd", "Pd", "Pd", "Pd", "Pd", "Pd"], "positions_angstrom": [[-2.679, 5.331, 19.559], [2.713, 5.303, 19.515], [-0.017, 8.177, 19.468], [-0.041, 2.483, 19.548], [-2.274, 2.992, 19.697], [-2.201, 8.725, 19.68], [4.891, 5.91, 19.648], [-0.473, 5.912, 19.693], [1.685, 6.778, 18.069], [-3.835, 6.786, 18.166], [1.084, 9.64, 18.109], [1.077, 3.946, 18.136], [2.747, 8.482, 17.712], [2.742, 2.805, 17.724], [-0.004, 11.326, 17.714], [0.007, 5.65, 17.721], [-1.686, 4.541, 17.327], [3.816, 4.526, 17.27], [-1.057, 1.711, 17.269], [-1.071, 7.367, 17.272], [2.812, 5.972, 15.728], [-2.672, 5.961, 15.731], [-0.067, 3.129, 15.715], [-0.076, 8.811, 15.722], [2.186, 8.292, 15.735], [2.18, 2.593, 15.745], [-4.93, 5.451, 15.739], [0.555, 5.431, 15.741], [-1.086, 1.69, 14.19], [-1.084, 7.36, 14.195], [-1.666, 4.525, 14.197], [3.831, 4.524, 14.197], [-5.5, 5.666, 13.768], [-0.002, 5.664, 13.769], [2.748, 8.5, 13.766], [2.749, 2.827, 13.771], [1.078, 9.634, 13.348], [1.079, 3.961, 13.352], [1.668, 6.797, 13.353], [-3.83, 6.799, 13.346], [-2.827, 5.364, 11.799], [2.671, 5.364, 11.799], [0.078, 8.199, 11.799], [0.078, 2.528, 11.799], [-2.176, 3.053, 11.799], [-2.176, 8.724, 11.799], [4.925, 5.888, 11.799], [-0.573, 5.888, 11.799], [1.653, 6.813, 10.271], [-3.844, 6.813, 10.271], [1.094, 9.648, 10.271], [1.094, 3.978, 10.271], [2.748, 8.496, 9.84], [-2.749, 8.496, 9.84], [-0.001, 11.331, 9.84], [-0.001, 5.661, 9.84], [-1.65, 4.507, 9.361], [3.848, 4.507, 9.361], [-1.101, 1.672, 9.36], [-1.101, 7.342, 9.36], [2.863, 5.959, 7.794], [-2.634, 5.959, 7.794], [-0.117, 3.124, 7.794], [-0.117, 8.794, 7.794], [2.163, 8.29, 7.878], [2.163, 2.62, 7.878], [-4.914, 5.455, 7.878], [0.584, 5.455, 7.878], [-1.174, 1.606, 6.255], [-1.174, 7.276, 6.255], [-1.578, 4.441, 6.255], [3.92, 4.441, 6.255], [-5.401, 5.699, 5.933], [0.097, 5.699, 5.933], [2.649, 8.534, 5.933], [2.649, 2.864, 5.933], [1.015, 9.614, 5.5], [1.015, 3.944, 5.5], [1.73, 6.779, 5.5], [-3.767, 6.779, 5.5], [3.642, 10.313, 22.225], [5.522, 8.489, 22.288], [1.809, 12.228, 22.15], [2.757, 7.695, 21.674], [4.666, 5.775, 21.796], [0.921, 9.538, 21.912], [5.551, 12.262, 21.922], [7.401, 10.448, 22.193], [3.669, 14.218, 21.885], [3.711, 12.296, 24.115], [5.552, 10.437, 24.203], [7.421, 8.515, 24.181], [1.85, 10.389, 24.245], [3.683, 8.496, 24.227], [5.531, 6.612, 24.223], [-0.003, 8.48, 24.118], [1.882, 6.675, 24.059], [3.736, 4.746, 24.139], [3.704, 10.4, 26.246], [5.537, 8.51, 26.246], [1.872, 12.29, 26.246], [1.872, 8.51, 26.246], [3.704, 6.62, 26.246], [0.039, 10.4, 26.246], [5.537, 12.29, 26.246], [7.369, 10.4, 26.246], [3.704, 14.18, 26.246], [3.704, 12.29, 28.192], [5.537, 10.4, 28.192], [7.369, 8.51, 28.192], [1.872, 10.4, 28.192], [3.704, 8.51, 28.192], [5.537, 6.62, 28.192], [0.039, 8.51, 28.192], [1.872, 6.62, 28.192], [3.704, 4.73, 28.192]]}, "notes_on_the_results": {"warnings": ["The first layer's atoms have moved sideways against one another by 0.6 Å in rms, so that layer has turned or rearranged under the rest of the film, and the results are for that structure. In PET-MAD this placing takes 0.85 J/m² to part, against a median of 0.82 for all 16."]}, "run_times": ["search of a film's placings with PET-MAD (116 atoms): 144 s on 16 vCPUs (AMD EPYC).", "r²SCAN+rVV10 relaxation of a slab, 5 runs (36 to 116 atoms): 35 to 953 s each on 16 vCPUs (AMD EPYC, Intel Xeon).", "r²SCAN+rVV10 levels of a slab (116 atoms): 112 s on 16 vCPUs (Intel Xeon)."]}